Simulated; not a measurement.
{"series": "Crystals of M(C5H4tBu)2O (C5H4tBu is CC(C)(C)c1cc[cH-]c1)", "what_changes": "the metal M, or the crystal's form", "about": "These values are gathered from the members' own records, and the series may have further members that aren't given here. A pair of members is compared in the methods that have both. The methods disagree on it if two put it in opposite orders, each by more than any stated margin, and it's otherwise too close to tell if one is within that margin. Signs are counted likewise. A percentage is null where the mean size is within the margin. Agreement between methods doesn't show that they're right.", "quantities": [{"quantity": "the static energy of sublimation, in kJ/mol", "methods_and_checks": ["Plane-wave PAW DFT in VASP 6.6.1, at 520 eV, without spin–orbit coupling. rev-vdW-DF2 relaxed the crystal, with its cell and in its starting symmetry unless a mode at Γ proved clearly unstable, and the free molecule. r²SCAN-D4, r²SCAN+rVV10 and, in all but the dearest crystals, PBE0-D4 are single points on those structures. The compound is taken to stay this crystal and to evaporate whole: melting, other crystal forms, the loss of a ligand and decomposition weren't calculated, so a value doesn't show that it can be sublimed. In a check against measurements, rev-vdW-DF2 met our marks for enthalpies and temperatures, but missed our mark for changes between like compounds. They're mostly halides, carbonyls, cyclopentadienyls and β-diketonates, with no amide or alkoxide. Some vibrations, single points and gases' shapes were redone after its first scores. On 69 measured crystals the enthalpy's mean error was 13% in rev-vdW-DF2, 13% in r²SCAN-D4, 19% in r²SCAN+rVV10 and 11% in PBE0-D4, with biases of +8%, +3%, +17% and +3%. Part of that is the measurements', as two of one compound differ by 13% on average, in the 39 that have several. In rev-vdW-DF2 the change between 92 like pairs was off by 14 kJ/mol (81% of its mean size), with the right sign in 40 of the 53 changes of 10 kJ/mol or more. On 29, the kelvins at which a measured pressure is reached were off by 8%, 12%, 8% and 12%, in that order of methods, and the pressures by a mean 1.0, 1.6, 1.0 and 1.7 powers of ten. For the 16 metal-organics, hypothetical packings included, log10 of the calculated pressure over the measured one averaged +1.2, +1.9, +0.1 and +2.4, and 9 M(acac)3's entropies of sublimation were 12 to 20% too high, which r²SCAN+rVV10's high enthalpies offset. Hypothetical packings were off by 24% in 25 enthalpies and 15% in 6 temperatures, in rev-vdW-DF2. The worst temperature, ZrBr4's, was off by -44%."], "members": [{"member": "Mo(C5H4tBu)2O in C2/c, COD 7010561", "rev-vdW-DF2": 125.1, "r²SCAN-D4": 109.0, "r²SCAN+rVV10": 127.6, "PBE0-D4": 106.3}, {"member": "W(C5H4tBu)2O in C2/c, hypothetical, packed as its analogue in COD 7010561", "rev-vdW-DF2": 128.9, "r²SCAN-D4": 112.8, "r²SCAN+rVV10": 131.6, "PBE0-D4": 111.6}], "agreement": {"margin": 2.0, "all methods": {"on_each_member's_sign": {"agree": 2, "disagree": 0}, "on_each_pair's_order": {"agree": 1, "disagree": 0}}, "r²SCAN-D4 against rev-vdW-DF2": {"on_each_member's_sign": {"agree": 2, "disagree": 0}, "on_each_pair's_order": {"agree": 1, "disagree": 0}, "mean_difference": -16.1, "mean_absolute_difference_as_percent_of_the_mean_size": 12.7, "mean_absolute_difference_in_changes_between_members_as_percent_of_their_mean_size": 0.0}, "r²SCAN+rVV10 against rev-vdW-DF2": {"on_each_member's_sign": {"agree": 2, "disagree": 0}, "on_each_pair's_order": {"agree": 1, "disagree": 0}, "mean_difference": 2.6, "mean_absolute_difference_as_percent_of_the_mean_size": 2.0, "mean_absolute_difference_in_changes_between_members_as_percent_of_their_mean_size": 5.3}, "PBE0-D4 against rev-vdW-DF2": {"on_each_member's_sign": {"agree": 2, "disagree": 0}, "on_each_pair's_order": {"agree": 1, "disagree": 0}, "mean_difference": -18.1, "mean_absolute_difference_as_percent_of_the_mean_size": 14.2, "mean_absolute_difference_in_changes_between_members_as_percent_of_their_mean_size": 39.5}}}]}